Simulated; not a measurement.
{"formula": "LaSiP3", "space_group": "P2_1/c", "property": "point defect", "of": {"defect": "P vacancy", "site": ["P", "4e", 0.3213, 0.7099, 0.7429]}, "method": {"name": "HSE06 supercell at one k-point, with the atoms held where r²SCAN left them after a search in PBEsol, and corrected for its size", "program": "VASP 6.6.1, with our DFT code for the band gap and the permittivities, and pydefect 0.10.1 for the correction"}, "notes": ["Charges from +3 to −1 were calculated, in a supercell of 80 atoms whose images lie 11.4 Å apart. There, at one mean-value k-point, away from Γ, VASP relaxed nine defect structures with PBEsol, and then, with r²SCAN, the best at each charge that the defect held. A relaxation stops, often at its first step in the second functional, once it is predicted to gain under 4 meV more in the first or 8 meV in the second, and that gain is counted. One that runs out of steps may have up to 50 meV left. The size correction (after Kumagai and Oba) uses a static permittivity of 17.0 to 19.3 by axis. Of three sites it is on the one that is lowest at a charge of +1, by 0.14 and 0.31 eV in PBEsol. Its other charges were started only there, and on another site its levels may differ.", "A shallow level's depth isn't the hybrid's own, since the model takes its mass and permittivity from the study in r²SCAN."], "caution": "Some of these results are doubtful; see the notes after them.", "structure": {"cell": {"a": 4.359, "b": 12.88, "c": 7.904, "beta": 93.62}, "sites": [["La", "4e", 0.1724, 0.1876, 0.0402], ["Si", "4e", 0.4724, 0.5542, 0.82], ["P", "4e", 0.1601, 0.058, 0.4555], ["P", "4e", 0.3213, 0.7099, 0.7429], ["P", "4e", 0.3321, 0.526, 0.3986]], "relaxed_in": "r²SCAN", "starting_structure": "a calculated one from the Open Quantum Materials Database"}, "values": {"host_band_gap_eV": 1.27, "stable_charges": [1, 0], "further_charges_may_be_stable": true, "transition_levels": [{"charges": "+1/0", "above_valence_band_eV": 1.25, "below_conduction_band_eV": 0.02, "kind": "shallow donor"}]}, "ground_state": {"method": "r²SCAN", "program": "our DFT code", "energy_above_hull_meV_per_atom": 5, "magnetic_order": "none"}, "notes_on_the_results": {"notes": ["VASP then ran HSE06 on three of the defect's structures and on the perfect cell, with the atoms held. Those are the states that were stable in r²SCAN or might become so, and the hybrid hasn't tested any other charge. The valence-band top is the perfect cell's highest level, moved by r²SCAN's step from its k-point to the true top, and the gap of 1.3 eV is HSE06's by our DFT code.", "As the Fermi level rises through the gap, the defect's charge seems to go from +1 to 0. (+1/0) is shallow: no deeper state of its electron was found, and a hydrogen-like model with a calculated band mass of 0.5 free-electron masses binds it by roughly 0.021 eV. No negative state was found to be stable in the gap.", "Counting from the valence-band top, the study from r²SCAN's energies, in the same gap, has (+1/0) shallow, about 0.021 eV from the conduction-band bottom by a hydrogen-like model.", "At a charge of +1, its nearest Si (at first 2.19 Å away) moves about 0.3 Å inwards.", "In HSE06 some of the charge is in a band at a charge of 0, so that state is left out.", "Much of the conduction-band bottom lies on La, whose 4f levels r²SCAN misplaces, so the defect's levels are less sure than usual.", "These further numbers aren't settled. A state at a charge of 0 isn't counted, since some of the charge is in a band. If it is counted, then by HSE06's own states, at +2, +1 and 0, (+1/0) lies 0.06 eV inside the conduction band. The energy of so spread an electron depends on the cell. At its one k-point, the perfect crystal's lowest empty level lies 0.31 eV above the conduction-band bottom, and the electron gains up to 0.07 eV by exchange with itself.", "The study in r²SCAN has these doubts, which the hybrid hasn't tested. A separate search, for the crystal's doping limits, found this defect lower, with a formation energy at the valence-band top of 2.28 eV at a charge of −1, 3.98 eV at −2 and 5.30 eV at −3, though perhaps on another site. So a stable charge or a level may be missing or wrong here.", "The remaining notes are on the crystal's structure and ground state.", "The crystal lies 5 meV per atom above another structure of this formula, one from the Materials Project in space group Pna2_1.", "At its size, the gap in r²SCAN is typically 20 to 40% too narrow, by our tests, and can be under half the real one."], "on_the_method": {"known_error": "This sort of defect wasn't checked systematically, but donors' levels deeper than 0.1 eV were 0.3 eV from measured ones on average, and anion vacancies' 0.5 eV."}}, "run_times": {"this_property": ["Our DFT code, r²SCAN single point (20 atoms, 24 k-points): 12 s on 4 vCPUs (AMD EPYC).", "Our DFT code, HSE06 single point with band energies (20 atoms, 54 k-points, bands at 5 k-points): 4.9 min on 32 vCPUs (AMD EPYC).", "Our DFT code, r²SCAN single point with band energies (20 atoms, 48 k-points, bands at 4 k-points): 16 s on 4 vCPUs (AMD EPYC).", "Our DFT code, r²SCAN DFPT Γ-point phonons, permittivity and Born charges with their ground state (20 atoms, 56 k-points, further k-points of its own for the field's response): 2.0 min on 16 vCPUs (AMD EPYC).", "pydefect, finite-size charge corrections, 14 runs: 2 to 4 s each on 4 vCPUs (AMD EPYC), summing to 36 s.", "Its runs, timed or not, include those on the perfect crystal, and the semilocal search for the defect's structures."]}}